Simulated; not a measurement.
{"formula": "Mg2InCr3S8", "space_group": "R-3m", "property": "lattice thermal conductivity", "of": {"temperature_K": 300}, "method": {"name": "the phonons' Boltzmann equation with three-phonon, four-phonon and isotope scattering but none by spins, and wave-like tunnelling between branches, on forces from r²SCAN", "program": "The DFT code, phono3py 4.13 and FourPhonon 1.3, with our own scripts for the force constants", "known_error": "In our test of r²SCAN near 300 K on 44 crystals that are bonded in three dimensions, it lay typically 13% above single crystals' measured values and 50% above polycrystals', and one in ten was off by a factor of 2. None of those was a metal or a magnet, or held hydrogen."}, "notes": ["The conductivity is a mean over directions, for the perfect lattice as it is at 0 K, whether or not that survives to this temperature.", "The force constants were fitted to the forces in 46 randomly displaced supercells, with Born charges found by perturbation theory with PBEsol+U, on the crystal as relaxed in that, with a U of 2.8 eV on Cr.", "The forces are those of the antiferromagnetic state that was calculated, at 0 K. Heat that the spins carry is left out, and so is their scattering of phonons. That scattering would lower the lattice's part, above all where the spins are disordered. In our test at 300 K, MnF₂, MnO and MnTe, and NiO and Fe₂O₃ with a U, came out at 0.7 to 1.4 times their measured conductivities, but Cr₂O₃ at 3.4 times.", "The strongest bonds set the cubic forces' share, which says little of a loosely held atom.", "The carriers' medians are weighted by the heat that each mode carries, and that of the free path needn't be the product of the other two. These medians follow whichever modes still carry the heat, so more scattering can raise them.", "Branches are counted from the lowest at each wavevector.", "The phonons' mesh has 729 wavevectors, and a listed mode's share of the heat is that of all its equivalent wavevectors together. The modes nearest Γ also stand for the longer waves that the mesh misses, so their shares, and those of the lowest frequencies, depend on the mesh.", "Tunnelling between branches is in the conductivity, and is left out of the shares of the heat and of the medians.", "The crystal is taken as perfectly ordered, and any mixing of its elements on one kind of site, as in a solid solution, would usually lower the conductivity, and greatly if their masses differ widely.", "An element's sites are numbered in the order in which the structure lists them.", "The heat capacity and the diffusivity too are the vibrations' alone.", "Wavevectors q are in the reciprocal axes of the conventional cell.", "The remaining notes are on the crystal's structure and ground state.", "r²SCAN can choose the wrong magnetic order, or give one to a crystal that really has none."], "caution": "The crystal's structure or ground state is in some doubt; see the notes after the results.", "structure": {"cell": {"a": 7.269, "c": 18.119}, "sites": [["Mg", "6c", 0, 0, 0.3748], ["In", "3a", 0, 0, 0], ["Cr", "9d", 0.5, 0, 0.5], ["S", "6c", 0, 0, 0.2376], ["S", "18h", 0.1556, 0.8444, 0.0933]], "relaxed_in": "r²SCAN", "starting_structure": "a calculated one from the Materials Project"}, "values": {"conductivity_W_per_m_K": 12, "conductivity_by_axis_W_per_m_K": {"a": 12, "b": 12, "c": 12}, "isotopically_pure_conductivity_W_per_m_K": 12, "conductivity_in_100_nm_grains_W_per_m_K": 5.6, "frequency_below_which_heat_is_carried_in_100_nm_grains_cm-1": {"50%": 81, "90%": 221}, "percent_of_heat_by_the_lowest_three_branches_in_100_nm_grains": 57, "lattice_thermal_diffusivity_mm2_per_s": 6.4, "isochoric_heat_capacity_MJ_per_m3_K": 1.85, "heat_carriers": {"median_free_path_nm": 130, "median_speed_km_per_s": 3.0, "median_lifetime_ps": 43, "percent_of_heat_capacity_that_carries_half_the_heat": 0.65}, "frequency_below_which_heat_is_carried_cm-1": {"50%": 51, "90%": 153}, "percent_of_heat_by_frequency_cm-1": {"0 to 25": 12, "25 to 50": 37, "50 to 75": 22, "75 to 100": 9, "100 to 125": 5, "125 to 150": 4, "150 to 175": 3, "175 to 200": 2, "200 to 225": 1, "over 225": 5}, "percent_of_heat_by_branch": {"1": 23, "2": 31, "3": 24, "4": 4, "5": 3, "6": 1, "7 to 42": 14}, "modes_that_carry_the_most_heat": [{"branch": 3, "at": "q = (1/9, 0, 0)", "equivalent_wavevectors": 6, "frequency_cm-1": 36, "speed_km_per_s": 6.0, "lifetime_ps": 94, "percent_of_heat": 6.2}, {"branch": 2, "at": "q = (1/9, 0, 0)", "equivalent_wavevectors": 6, "frequency_cm-1": 20, "speed_km_per_s": 3.4, "lifetime_ps": 240, "percent_of_heat": 4.9}, {"branch": 1, "at": "q = (1/9, 0, 0)", "equivalent_wavevectors": 6, "frequency_cm-1": 17, "speed_km_per_s": 3.0, "lifetime_ps": 220, "percent_of_heat": 3.5}, {"branch": 2, "at": "q = (1/9, 0, 1/3)", "equivalent_wavevectors": 6, "frequency_cm-1": 30, "speed_km_per_s": 3.5, "lifetime_ps": 160, "percent_of_heat": 3.3}, {"branch": 3, "at": "q = (0, 0, 1/3)", "equivalent_wavevectors": 2, "frequency_cm-1": 40, "speed_km_per_s": 6.4, "lifetime_ps": 100, "percent_of_heat": 3.0}, {"branch": 1, "at": "q = (0, 1/9, 1/3)", "equivalent_wavevectors": 6, "frequency_cm-1": 29, "speed_km_per_s": 3.5, "lifetime_ps": 140, "percent_of_heat": 2.9}, {"branch": 3, "at": "q = (1/9, 0, 1/3)", "equivalent_wavevectors": 6, "frequency_cm-1": 52, "speed_km_per_s": 5.8, "lifetime_ps": 50, "percent_of_heat": 2.8}, {"branch": 2, "at": "q = (0, 1/9, 1/3)", "equivalent_wavevectors": 6, "frequency_cm-1": 30, "speed_km_per_s": 3.4, "lifetime_ps": 140, "percent_of_heat": 2.7}], "heat_capacity_weighted_anharmonic_linewidth_percent_of_frequency": 0.69, "cubic_forces_at_classical_thermal_displacements_percent_of_harmonic": 17, "four_phonon_percent_of_heat_carrying_phonons_scattering": 5, "tunnelling_percent_of_conductivity": 2}, "ground_state": {"method": "r²SCAN", "program": "dft", "energy_above_hull_meV_per_atom": 18, "magnetic_order": "antiferromagnetic"}, "notes_on_the_results": {"notes": ["The conductivity would be 5% higher without four-phonon scattering, and unchanged in the relaxation-time approximation.", "Our own correction for the longest sound waves, which phono3py's mesh samples poorly, gives 14% of the conductivity.", "The grains' walls are taken to scatter every phonon. The conductivity in grains includes 0.25 W/(m K) of tunnelling, which was calculated again with the walls' scattering added to the modes' widths.", "By the fitted force constants, the lowest optical mode at Γ is 88 cm⁻¹, moving the atoms mostly perpendicular to c, with 59% of its kinetic energy on In, 22% on S (12% on S2) and 19% on Cr; and the lowest mode of the waves that double the cell, at q = (1/2, 0, 1/2), is 58 cm⁻¹, moving the atoms mostly perpendicular to c, with 57% of its kinetic energy on In, 29% on S (26% on S2) and 11% on Cr. A mode can be low because its atoms are heavy, so these shares needn't show which atom is held most loosely.", "A separate calculation of its harmonic spectrum, by frozen waves, found no imaginary mode at its own wavevectors.", "The remaining notes are on the crystal's structure and ground state.", "Without a U, the gap in r²SCAN of a compound with moments on an open d shell can be several times too narrow."]}, "run_times": {"this_property": ["Drawing of randomly displaced supercells: 3 s on 4 vCPUs (AMD EPYC).", "r²SCAN single point, 50 runs (spin-polarised): from 31 s (84 atoms, 2×2×2 k-mesh) to 1.9 min (140 atoms, 2×2×2 k-mesh) on 16 vCPUs (AMD EPYC), summing to 52 min.", "PBEsol+U single point, 2 runs (28 atoms, spin-polarised): 22 s (25 k-points) and 39 s (75 k-points) on 4 vCPUs (Intel Xeon Platinum 8488C).", "PBEsol+U relaxation (28 atoms, 25 k-points, spin-polarised, 5 steps): 34 s on 4 vCPUs (Intel Xeon 6975P-C).", "PBEsol+U single point with band energies, 2 runs (28 atoms, 75 k-points, spin-polarised): 36 s (bands at 24 k-points) and 72 s (bands at 27 k-points) on 4 vCPUs.", "PBEsol+U DFPT permittivity and Born charges with their ground state (28 atoms, 32 k-points, further k-points of its own for the field's response, spin-polarised): 6 s on one H100 GPU.", "phono3py and FourPhonon, phonon Boltzmann transport with three-phonon scattering and randomly sampled four-phonon processes, after a fit of force constants to given forces (14 atoms, 729 three-phonon q-points): 5.4 min on 16 vCPUs (AMD EPYC).", "Together these used 16 vCPU-hours and 6 s of an H100."]}}